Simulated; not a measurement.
{"formula": "TlCuSe2", "space_group": "I-42d", "property": "relaxed structure and ground state", "method": {"name": "r²SCAN+rVV10", "program": "dft", "spin_orbit_shift_from": {"band gap": "r²SCAN+rVV10+SOC", "formation energy": "r²SCAN+rVV10+SOC"}, "in_general": "The crystal is relaxed with density functional theory in a plane-wave PAW code, using r²SCAN+rVV10, with spin. That is r²SCAN, a meta-GGA functional, with the nonlocal rVV10 term for dispersion forces. DFT starts from a learned potential's guess (PET-MAD or PET-OMat) where that lies near the starting structure, and from the starting structure too where the guess goes far. A few collinear magnetic orders are tried wherever a moment survives, and the relaxation keeps the starting symmetry unless such an order lowers it. All this is at 0 K, for perfectly ordered crystals, without zero-point energy, spin–orbit coupling or a Hubbard U."}, "values": {"volume_Å3_per_atom": 25.25, "density_g_per_cm3": 7.0, "formation_energy_eV_per_atom": -0.28, "cohesive_energy_eV_per_atom": 3.25, "band_gap_eV": 0.0, "formation_energy_with_spin_orbit_eV_per_atom": -0.274, "band_gap_with_spin_orbit_eV": 0.0, "magnetic_order": "none"}, "structure": {"cell": {"a": 5.857, "c": 11.778}, "sites": [["Tl", "4a", 0, 0, 0], ["Cu", "4b", 0, 0, 0.5], ["Se", "8d", 0.2964, 0.25, 0.125]], "relaxed_in": "r²SCAN+rVV10", "starting_structure": "a measured one from the Crystallography Open Database", "before_relaxation": {"space_group": "I-42d", "cell": {"a": 5.844, "c": 11.623}, "sites": [["Tl", "4a", 0, 0, 0], ["Cu", "4b", 0, 0, 0.5], ["Se", "8d", 0.27, 0.25, 0.125]]}}, "measured": ["Measured at an unlisted temperature: a = 5.844 Å and c = 11.623 Å (Hahn et al., Zeitschrift für anorganische und allgemeine Chemie 271, 153, 1953; COD 1542209). The relaxed volume is 1.8% larger. In the measured cell, the relaxed fractional coordinates put every atom within 0.16 Å of its measured place."], "notes_on_the_results": {"notes": ["Relaxed TlCuSe₂: space group I-42d, 8 atoms in the primitive cell, 25.25 Å³ per atom, 7.00 g/cm³", "Neighbours: Tl has 4 Se at 2.71 Å [TlSe₄ tetrahedron, angles 107 to 114°]. Cu has 4 Se at 2.39 Å [CuSe₄ tetrahedron, angles 104 to 112°]. Se has 2 Cu at 2.39 Å (120° apart) and 2 Tl at 2.71 Å.", "DFT ends in this structure both from the starting structure and from a learned potential's guess.", "Formation energy: −0.280 eV per atom, from hcp Tl (space group P6_3/mmc), fcc Cu (space group Fm-3m) and trigonal Se (space group P3_121).", "Magnetism: no moments. No lower state came from starting with parallel spins.", "Band gap (r²SCAN+rVV10): none, or under 0.05 eV, as the valence and conduction bands touch or nearly do. The density of states at the Fermi level, averaged over about 0.1 eV, is 0.02 per eV per atom.", "Band gap in r²SCAN+rVV10, with spin–orbit coupling: none, or at most 0.04 eV. Without it there is none, as the valence and conduction bands touch. The coupling hardly changes the density of states at the Fermi level.", "In r²SCAN+rVV10 the coupling raises the formation energy by 0.006 eV per atom, to −0.274."]}, "run_times": {"this_calculation": ["r²SCAN+rVV10 single point, 6 runs (8 atoms): from 7 s (144 k-points, light settings) to 15 s (432 k-points) on 4 vCPUs (AMD EPYC), summing to 62 s.", "r²SCAN+rVV10 relaxation (8 atoms, 200 k-points, 4 steps): 9 s on 16 vCPUs (AMD EPYC).", "r²SCAN+rVV10 relaxation (8 atoms, 75 k-points, 4 steps): 19 s on 4 vCPUs (Intel Xeon).", "r²SCAN+rVV10 single point with band energies, 2 runs (8 atoms, 245 k-points): 16 s (bands at 105 k-points) and 49 s (bands at 336 k-points) on 16 vCPUs (Intel Xeon).", "r²SCAN+rVV10 single point with band energies, 2 runs (8 atoms, 245 k-points): 11 s (bands at 3 k-points) and 13 s (bands at 6 k-points) on 4 vCPUs (AMD EPYC).", "r²SCAN+rVV10 single point with density of states (8 atoms, 5×5×5 k-mesh, 10×10×10 k-mesh for the density of states): 30 s on 16 vCPUs (Intel Xeon).", "r²SCAN+rVV10+SOC single point with density of states (8 atoms, 5×5×5 k-mesh, 10×10×10 k-mesh for the density of states): 2.2 min on 16 vCPUs (Intel Xeon).", "r²SCAN+rVV10+SOC single point with band energies (8 atoms, 5×5×5 k-mesh, bands at 10 k-points): 9 s on 16 vCPUs (AMD EPYC).", "Together these used 73 vCPU-minutes."]}}